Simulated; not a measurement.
{"formula": "RuIn3", "space_group": "P4_2/mnm", "property": "the band gap in LAK, TASK, mTASK or HLE17, semilocal stand-ins for a hybrid", "method": {"name": "a meta-GGA made for gaps, starting from the crystal as relaxed in r²SCAN", "program": "VASP 6.6.1", "settings": {"functional": "mTASK"}, "run_in": "mTASK", "in_general": "Each meta-GGA is self-consistent on the ground state's structure and magnetic order, without spin–orbit coupling. Against measured gaps, our mean signed errors for s–p semiconductors and for insulators over 4.5 eV were: TASK +0.1 and −0.5 eV, mTASK +0.4 and +0.5, LAK −0.2 and −2.4, HLE17 −0.3 and −1.7, and r²SCAN −0.6 and −2.5. All were low for oxides with empty d shells, and TASK averaged −0.7 in oxides and fluorides. VASP gives the levels, and our own scripts find the band edges. Any check in GPAW calls Libxc through a wrapper of our own for LAK and HLE17, and makes some of its PAW files afresh."}, "structure": {"cell": {"a": 7.023, "c": 7.298}, "sites": [["Ru", "4f", 0.1561, 0.1561, 0], ["In", "4c", 0, 0.5, 0], ["In", "8j", 0.3449, 0.3449, 0.2636]], "relaxed_in": "r²SCAN", "starting_structure": "a calculated one from the Materials Project"}, "values": {"band_gap_in_mTASK_in_eV": 0.5, "excess_of_the_least_direct_gap_over_the_band_gap_in_mTASK_in_eV": 0.44}, "notes_on_the_results": {"notes": ["Band gap in mTASK, by VASP, on the structure that r²SCAN gave: 0.50 eV, indirect, from a point near k = (0.46, 0.42, 0.5) to a point near k = (0, 0, 0.39). The least direct gap is 0.94 eV, at a point near k = (0.35, 0.35, 0). Here k is in the reciprocal axes of the conventional cell.", "Band gap in r²SCAN itself, by our DFT code in the ground state: 0.39 eV, indirect, from a point near k = (0.46, 0.42, 0.5) to a point near k = (0, 0, 0.4)."]}, "run_times": {"this_calculation": ["VASP, mTASK ground state and band-edge search (16 atoms, 48 k-points): 67 min on 16 vCPUs (AMD EPYC)."]}}